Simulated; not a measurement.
{"formula": "MgHgCd2S4", "space_group": "I-42m", "property": "self-trapping of a carrier as a small polaron", "of": {"carrier": "electron"}, "method": {"name": "r²SCAN+rVV10 supercell at one k-point, searched from several distortions in PBEsol, with the carrier's self-interaction avoided by taking its energy from an orbital of the distorted, neutral cell and its forces from a run with a twentieth of it, and corrected for the cell's size", "program": "VASP 6.6.1, with our DFT code for the permittivities, and pydefect 0.10.1 for the correction", "known_error": "In 34 cases in oxides and halides, of which only three were free holes, it agreed with measurement on whether a carrier traps itself."}, "notes": ["A starting distortion around a single atom was calculated for Hg, and for no other element.", "The values leave out spin–orbit coupling.", "The remaining notes are on the crystal's structure and ground state.", "The gap in r²SCAN+rVV10 is typically 20 to 30% too narrow, by our tests."], "structure": {"cell": {"a": 5.8, "c": 11.644}, "sites": [["Mg", "2a", 0, 0, 0], ["Hg", "2b", 0, 0, 0.5], ["Cd", "4d", 0, 0.5, 0.25], ["S", "8i", 0.2409, 0.2409, 0.1227]], "relaxed_in": "r²SCAN+rVV10", "starting_structure": "a calculated one from the Alexandria database"}, "values": {"trapping_energy_eV": 0.0}, "ground_state": {"method": "r²SCAN+rVV10", "program": "our DFT code", "energy_above_hull_meV_per_atom": 29, "magnetic_order": "none"}, "notes_on_the_results": {"notes": ["The supercell has 48 atoms, and its images lie 10.9 Å apart. In that cell, at one mean-value k-point, away from Γ, VASP relaxed one starting distortion with PBEsol, and then with r²SCAN+rVV10 the lowest that stayed localised. In r²SCAN+rVV10, at that k-point, the undistorted cell's lowest empty orbital is 57% on S, 28% on Hg and 13% on Cd, counting only what lies within spheres about the atoms, which would miss much of it if it is s-like.", "No self-trapped electron was found. Held on a single Hg (one with 4 S neighbours), it costs 0.88 eV more than a free electron at the conduction-band bottom, and is on the verge of spreading out. So the trapping energy is given as 0. A large polaron, wider than the cell, isn't ruled out."]}, "run_times": {"this_property": ["Our DFT code, r²SCAN single point, 2 runs (8 atoms): 6 s (75 k-points) and 14 s (200 k-points) on 4 vCPUs (Intel Xeon 6975P-C).", "Our DFT code, r²SCAN single point with band energies, 2 runs (8 atoms, 75 k-points): 8 s (bands at 3 k-points) and 12 s (bands at 49 k-points) on 4 vCPUs.", "Our DFT code, r²SCAN DFPT Γ-point phonons, permittivity and Born charges with their ground state (8 atoms, 75 k-points, further k-points of its own for the field's response): 33 s on 16 vCPUs (AMD EPYC).", "pydefect, finite-size charge corrections, 2 runs: 2 to 3 s each on 4 vCPUs (AMD EPYC)."]}}